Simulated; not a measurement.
{"material": "amorphous Nb₀.₈Hf₀.₂O₂.₄ on Ge", "family": "amorphous insulators on silicon, germanium and other cubic channels", "design": {"channel": "Ge", "host": "Nb", "guest": "Hf", "share": 0.2, "nitrogen": 0}, "what": "one periodic stack of amorphous Nb₀.₈Hf₀.₂O₂.₄ and Ge(001), with two interfaces", "formula": "Hf7Nb28Ge88O100", "method": "A stack is periodic, with two abrupt interfaces on Ge(001), and has no native oxide, interlayer, hydrogen or fixed charge. The insulator has just enough extra anions to take the electrons of the faces' cut bonds. The insulator was melted and quenched between the faces by the learned potential PET-MAD, with every mass set to 25 u, under restraints that keep the channel whole, its back bonds free of anions, the anions apart and the film unpolarised. Then r²SCAN relaxed it for up to about eight steps at one k-point, with the channel's inner planes held, and lined up the two sides by the potentials at their atoms. The insulator's edges are medians over 6 cells of the glass alone, which PET-MAD quenched and r²SCAN relaxed. They are from PBE0 with 1/ε∞ of exact exchange, in one snapshot of PET-MAD's zero-point and 300 K vibrations. The channel's edges are HSE06's at r²SCAN's lattice, with the valence edge raised as spin–orbit coupling raises r²SCAN's. The code is our DFT code, but for the channel's lattice and spin–orbit shift and the glass's ε∞, which are VASP's.", "check_against_measurements": {"summary": "This method failed its check, against internal photoemission from one group on 12 channels and photoemission from seven groups on silicon. Between channels, a change in the insulator's conduction edge over the channel's valence edge was 0.68 eV off (root mean square), where 0.5 was allowed and predicting no change gives 0.70. A change of insulator was 0.69 eV off for electrons, against 0.64, and 0.87 for holes, against 0.92. Without silica, both were about twice as far off as predicting no change. Against internal photoemission, the conduction edges of insulators other than silica lay 0.5 eV too low on silicon, on average, and 0.5 eV too high on germanium. Barriers for holes were 0.7 eV too high on average, and Al₂O₃'s and HfO₂'s on silicon 0.9 to 2.3 eV too high. Nine of the alloy channels weren't compared, SiGe among them. The channel's gap, which the barrier for electrons subtracts, is unchecked, as are the density, the permittivity and the bonds.", "properties": {}}, "caveats": ["The potential feels no long-range field, and it sets where the ions near the interface end up, and so the interface's dipole. Melting eight pairs again in r²SCAN moved their mean barriers by up to 0.7 eV, and the standard errors leave that out.", "A stack has a gap if r²SCAN gives it over 0.3 eV at its one k-point. The others are averaged in, and the mean is unsound if they are the majority.", "By our own rule, a cell is partly crystallised if its cations' strongest Bragg peak is over half a perfect crystal's. Glassy ones have 0.15 to 0.4 of it, and some lie between.", "The hybrid's gaps of these glasses can miss those of real films by about 2 eV either way. Silica's is 9.9 eV against a measured 8.9 (Afanas'ev and Stesmans, 2000)."], "this_stack": {"electron_barrier_ev": 1.291, "hole_barrier_ev": 3.228, "r2scan_gap_at_one_k_point_ev": 0.549}, "mean_of_all_stacks": {"electron_barrier_ev": 1.115, "hole_barrier_ev": 3.405, "percent_with_a_gap": 90.0}, "partly_crystallised": false, "strongest_bragg_peak_of_the_cations": 0.31, "mean_atom_of_the_channel_faces": {"bonds_to_insulator_anions": 2.062, "bonds_to_insulator_cations": 0.0, "bonds_along_the_face": 0.0, "share_with_under_four_bonds": 0.062}, "largest_force_left_ev_angstrom": 0.162, "quench_ps": 13.8, "structure_from_learned_potential": {"lattice_angstrom": [[11.361, 0.0, 0.0], [0.0, 11.361, 0.0], [0.0, 0.0, 40.37]], "sites_fractional": [["Ge", 0.9604, 0.9673, 0.3544], ["Ge", 0.262, 0.278, 0.349], ["Ge", 0.0264, 0.5245, 0.3484], ["Ge", 0.2534, 0.7147, 0.351], ["Ge", 0.5232, 0.0196, 0.3494], ["Ge", 0.7434, 0.223, 0.353], ["Ge", 0.4852, 0.4858, 0.362], ["Ge", 0.7395, 0.7665, 0.3493], ["Ge", 0.1264, 0.3816, 0.3123], ["Ge", 0.3722, 0.1265, 0.3179], ["Ge", 0.1274, 0.8688, 0.3225], ["Ge", 0.3889, 0.6072, 0.315], ["Ge", 0.6252, 0.376, 0.3218], ["Ge", 0.8761, 0.1169, 0.3157], ["Ge", 0.621, 0.8811, 0.3116], ["Ge", 0.8674, 0.6263, 0.3181], ["Ge", 0.9989, 0.2478, 0.2817], ["Ge", 0.2453, 0.9974, 0.2842], ["Ge", 0.9999, 0.7514, 0.2836], ["Ge", 0.2534, 0.5025, 0.2792], ["Ge", 0.5022, 0.2521, 0.2833], ["Ge", 0.7519, 0.0015, 0.2793], ["Ge", 0.4967, 0.7478, 0.2809], ["Ge", 0.7473, 0.4953, 0.2835], ["Ge", 0.125, 0.125, 0.2462], ["Ge", 0.375, 0.375, 0.2462], ["Ge", 0.125, 0.625, 0.2462], ["Ge", 0.375, 0.875, 0.2462], ["Ge", 0.625, 0.125, 0.2462], ["Ge", 0.875, 0.375, 0.2462], ["Ge", 0.625, 0.625, 0.2462], ["Ge", 0.875, 0.875, 0.2462], ["Ge", 0.0, 0.0, 0.2111], ["Ge", 0.25, 0.25, 0.2111], ["Ge", 0.0, 0.5, 0.2111], ["Ge", 0.25, 0.75, 0.2111], ["Ge", 0.5, 0.0, 0.2111], ["Ge", 0.75, 0.25, 0.2111], ["Ge", 0.5, 0.5, 0.2111], ["Ge", 0.75, 0.75, 0.2111], ["Ge", 0.125, 0.375, 0.1759], ["Ge", 0.375, 0.125, 0.1759], ["Ge", 0.125, 0.875, 0.1759], ["Ge", 0.375, 0.625, 0.1759], ["Ge", 0.625, 0.375, 0.1759], ["Ge", 0.875, 0.125, 0.1759], ["Ge", 0.625, 0.875, 0.1759], ["Ge", 0.875, 0.625, 0.1759], ["Ge", 0.0, 0.25, 0.1407], ["Ge", 0.25, 0.0, 0.1407], ["Ge", 0.0, 0.75, 0.1407], ["Ge", 0.25, 0.5, 0.1407], ["Ge", 0.5, 0.25, 0.1407], ["Ge", 0.75, 0.0, 0.1407], ["Ge", 0.5, 0.75, 0.1407], ["Ge", 0.75, 0.5, 0.1407], ["Ge", 0.125, 0.125, 0.1055], ["Ge", 0.375, 0.375, 0.1055], ["Ge", 0.125, 0.625, 0.1055], ["Ge", 0.375, 0.875, 0.1055], ["Ge", 0.625, 0.125, 0.1055], ["Ge", 0.875, 0.375, 0.1055], ["Ge", 0.625, 0.625, 0.1055], ["Ge", 0.875, 0.875, 0.1055], ["Ge", 0.9971, 0.9998, 0.0698], ["Ge", 0.2508, 0.2504, 0.0707], ["Ge", 0.0027, 0.4951, 0.0698], ["Ge", 0.2497, 0.7521, 0.0699], ["Ge", 0.5032, 0.0011, 0.0694], ["Ge", 0.7502, 0.2512, 0.068], ["Ge", 0.4984, 0.503, 0.0713], ["Ge", 0.7532, 0.7518, 0.0695], ["Ge", 0.1274, 0.3682, 0.0343], ["Ge", 0.3752, 0.1284, 0.0359], ["Ge", 0.1173, 0.8686, 0.035], ["Ge", 0.3796, 0.6289, 0.0361], ["Ge", 0.6221, 0.3869, 0.0357], ["Ge", 0.8856, 0.1299, 0.0326], ["Ge", 0.6384, 0.8866, 0.0339], ["Ge", 0.8866, 0.6283, 0.036], ["Ge", 0.0378, 0.2214, 0.9954], ["Ge", 0.2317, 0.0129, 0.0052], ["Ge", 0.0327, 0.7147, 0.9972], ["Ge", 0.2466, 0.5076, 0.0028], ["Ge", 0.5057, 0.2525, 0.0011], ["Ge", 0.7946, 0.9788, 0.9974], ["Ge", 0.5244, 0.7419, 0.0028], ["Ge", 0.7541, 0.5116, 0.0033], ["O", 0.3047, 0.9184, 0.977], ["O", 0.6436, 0.6422, 0.9943], ["O", 0.571, 0.2197, 0.8279], ["O", 0.3833, 0.7349, 0.8554], ["O", 0.1564, 0.1168, 0.7734], ["O", 0.8774, 0.537, 0.7337], ["O", 0.2217, 0.9969, 0.8393], ["Nb", 0.6851, 0.9795, 0.6537], ["Nb", 0.9006, 0.8218, 0.9335], ["O", 0.6244, 0.1163, 0.8981], ["Nb", 0.385, 0.8878, 0.9371], ["O", 0.1338, 0.571, 0.9032], ["Hf", 0.494, 0.791, 0.4042], ["O", 0.6781, 0.9672, 0.6072], ["O", 0.9247, 0.034, 0.4653], ["O", 0.171, 0.4322, 0.4356], ["Hf", 0.6302, 0.7272, 0.7083], ["O", 0.7453, 0.8473, 0.4738], ["O", 0.6257, 0.153, 0.9945], ["O", 0.466, 0.7699, 0.7255], ["Nb", 0.1258, 0.9606, 0.8839], ["Hf", 0.7154, 0.4747, 0.7303], ["Nb", 0.5159, 0.8769, 0.4947], ["Nb", 0.6414, 0.1788, 0.7111], ["O", 0.327, 0.6672, 0.7762], ["O", 0.0968, 0.7533, 0.7992], ["O", 0.2639, 0.2288, 0.826], ["O", 0.3694, 0.3761, 0.3637], ["O", 0.1289, 0.4947, 0.7828], ["O", 0.9515, 0.1075, 0.7261], ["O", 0.7973, 0.7753, 0.7149], ["O", 0.59, 0.0209, 0.4869], ["O", 0.6288, 0.186, 0.7603], ["O", 0.1345, 0.6232, 0.3638], ["Nb", 0.4365, 0.8241, 0.7677], ["O", 0.6074, 0.1246, 0.6659], ["Hf", 0.5885, 0.0724, 0.7972], ["O", 0.5923, 0.4228, 0.7679], ["Nb", 0.4689, 0.2982, 0.7626], ["O", 0.9552, 0.5887, 0.8472], ["O", 0.5031, 0.7689, 0.9591], ["O", 0.9789, 0.0293, 0.3937], ["O", 0.3157, 0.9302, 0.7757], ["Hf", 0.7775, 0.6754, 0.8602], ["O", 0.6368, 0.73, 0.3804], ["Nb", 0.0393, 0.4527, 0.7466], ["Nb", 0.0322, 0.4872, 0.878], ["O", 0.481, 0.264, 0.7182], ["Nb", 0.582, 0.5794, 0.7969], ["O", 0.7663, 0.5212, 0.9572], ["O", 0.1011, 0.359, 0.8585], ["O", 0.2716, 0.3276, 0.9075], ["O", 0.5563, 0.9362, 0.766], ["Nb", 0.4094, 0.4066, 0.9315], ["O", 0.5256, 0.7402, 0.8031], ["Hf", 0.8813, 0.9422, 0.7154], ["O", 0.8166, 0.7916, 0.5683], ["O", 0.0136, 0.8327, 0.706], ["O", 0.1447, 0.1147, 0.9823], ["O", 0.1496, 0.6147, 0.9879], ["O", 0.4852, 0.2669, 0.9564], ["O", 0.0056, 0.9319, 0.8439], ["O", 0.7074, 0.5662, 0.8237], ["O", 0.1076, 0.1311, 0.8837], ["Nb", 0.2853, 0.5402, 0.7995], ["O", 0.9207, 0.3372, 0.7656], ["Nb", 0.9529, 0.677, 0.704], ["O", 0.7329, 0.0135, 0.8201], ["O", 0.9868, 0.4451, 0.3839], ["O", 0.1692, 0.2482, 0.3832], ["Nb", 0.5245, 0.2077, 0.872], ["O", 0.9158, 0.4328, 0.9067], ["Nb", 0.0785, 0.3466, 0.4129], ["O", 0.4189, 0.1497, 0.7813], ["O", 0.6475, 0.63, 0.7543], ["O", 0.2595, 0.9614, 0.911], ["Nb", 0.2726, 0.0739, 0.8025], ["Nb", 0.5048, 0.8458, 0.8543], ["O", 0.8498, 0.8625, 0.3652], ["O", 0.9929, 0.7083, 0.9543], ["O", 0.8301, 0.2271, 0.3881], ["O", 0.9895, 0.2656, 0.9553], ["O", 0.1083, 0.3122, 0.7346], ["O", 0.9052, 0.8836, 0.9829], ["Nb", 0.2212, 0.2386, 0.8717], ["Nb", 0.7169, 0.9004, 0.5625], ["O", 0.7828, 0.006, 0.5304], ["O", 0.1486, 0.7903, 0.8723], ["O", 0.4837, 0.949, 0.3861], ["O", 0.4951, 0.0199, 0.949], ["O", 0.3412, 0.7373, 0.3861], ["O", 0.9251, 0.6462, 0.6635], ["Nb", 0.8814, 0.9617, 0.8095], ["O", 0.3708, 0.527, 0.896], ["O", 0.5035, 0.7942, 0.4517], ["O", 0.3746, 0.1514, 0.8773], ["O", 0.7374, 0.0887, 0.4384], ["O", 0.8399, 0.9708, 0.6648], ["O", 0.6144, 0.8456, 0.6702], ["O", 0.7522, 0.022, 0.9556], ["O", 0.5919, 0.8341, 0.5372], ["O", 0.683, 0.6028, 0.8949], ["Nb", 0.0064, 0.1935, 0.7604], ["O", 0.8572, 0.3814, 0.9951], ["O", 0.0843, 0.5695, 0.7157], ["O", 0.0013, 0.9447, 0.9147], ["O", 0.8797, 0.9204, 0.7661], ["O", 0.9794, 0.2538, 0.44], ["O", 0.3039, 0.435, 0.9677], ["O", 0.7176, 0.0345, 0.7155], ["O", 0.3448, 0.3981, 0.7703], ["Hf", 0.6409, 0.6418, 0.9403], ["O", 0.5144, 0.5172, 0.9456], ["Nb", 0.8542, 0.3631, 0.9481], ["Nb", 0.8906, 0.1177, 0.4263], ["Nb", 0.6238, 0.119, 0.9469], ["O", 0.3736, 0.9071, 0.5046], ["O", 0.7314, 0.3122, 0.7077], ["O", 0.4464, 0.5132, 0.8169], ["Nb", 0.2796, 0.6503, 0.8853], ["O", 0.4756, 0.9826, 0.8291], ["O", 0.3129, 0.7421, 0.9226], ["O", 0.6525, 0.5646, 0.6934], ["O", 0.6603, 0.8037, 0.8556], ["O", 0.4885, 0.8907, 0.8975], ["O", 0.2133, 0.5792, 0.8406], ["O", 0.7418, 0.7906, 0.9382], ["O", 0.9435, 0.1168, 0.799], ["O", 0.8659, 0.786, 0.823], ["Nb", 0.7639, 0.9947, 0.4822], ["O", 0.9008, 0.7476, 0.8909], ["Nb", 0.0304, 0.7532, 0.8373], ["O", 0.7339, 0.267, 0.9382], ["O", 0.6291, 0.1215, 0.3628], ["O", 0.5154, 0.3472, 0.8937]]}, "structure_after_r2scan": {"lattice_angstrom": [[11.361, 0.0, 0.0], [0.0, 11.361, 0.0], [0.0, 0.0, 40.37]], "sites_fractional": [["Ge", 0.959, 0.9717, 0.3551], ["Ge", 0.2604, 0.2798, 0.3507], ["Ge", 0.0254, 0.5261, 0.3499], ["Ge", 0.2512, 0.716, 0.3507], ["Ge", 0.5217, 0.0244, 0.3499], ["Ge", 0.7415, 0.227, 0.3536], ["Ge", 0.4829, 0.4838, 0.3662], ["Ge", 0.7401, 0.7705, 0.3511], ["Ge", 0.1261, 0.3835, 0.3137], ["Ge", 0.3699, 0.1292, 0.3186], ["Ge", 0.1249, 0.8718, 0.3213], ["Ge", 0.3934, 0.6057, 0.3158], ["Ge", 0.6199, 0.3819, 0.3207], ["Ge", 0.8758, 0.1207, 0.315], ["Ge", 0.6202, 0.882, 0.3128], ["Ge", 0.8663, 0.6277, 0.3196], ["Ge", 0.0009, 0.2502, 0.2816], ["Ge", 0.2465, 0.9989, 0.2838], ["Ge", 0.998, 0.7506, 0.2839], ["Ge", 0.2546, 0.5036, 0.2802], ["Ge", 0.5017, 0.2526, 0.2836], ["Ge", 0.7511, 0.0016, 0.28], ["Ge", 0.4971, 0.748, 0.2811], ["Ge", 0.7482, 0.497, 0.2833], ["Ge", 0.125, 0.125, 0.2462], ["Ge", 0.375, 0.375, 0.2462], ["Ge", 0.125, 0.625, 0.2462], ["Ge", 0.375, 0.875, 0.2462], ["Ge", 0.625, 0.125, 0.2462], ["Ge", 0.875, 0.375, 0.2462], ["Ge", 0.625, 0.625, 0.2462], ["Ge", 0.875, 0.875, 0.2462], ["Ge", 0.0, 0.0, 0.2111], ["Ge", 0.25, 0.25, 0.2111], ["Ge", 0.0, 0.5, 0.2111], ["Ge", 0.25, 0.75, 0.2111], ["Ge", 0.5, 0.0, 0.2111], ["Ge", 0.75, 0.25, 0.2111], ["Ge", 0.5, 0.5, 0.2111], ["Ge", 0.75, 0.75, 0.2111], ["Ge", 0.125, 0.375, 0.1759], ["Ge", 0.375, 0.125, 0.1759], ["Ge", 0.125, 0.875, 0.1759], ["Ge", 0.375, 0.625, 0.1759], ["Ge", 0.625, 0.375, 0.1759], ["Ge", 0.875, 0.125, 0.1759], ["Ge", 0.625, 0.875, 0.1759], ["Ge", 0.875, 0.625, 0.1759], ["Ge", 0.0, 0.25, 0.1407], ["Ge", 0.25, 0.0, 0.1407], ["Ge", 0.0, 0.75, 0.1407], ["Ge", 0.25, 0.5, 0.1407], ["Ge", 0.5, 0.25, 0.1407], ["Ge", 0.75, 0.0, 0.1407], ["Ge", 0.5, 0.75, 0.1407], ["Ge", 0.75, 0.5, 0.1407], ["Ge", 0.125, 0.125, 0.1055], ["Ge", 0.375, 0.375, 0.1055], ["Ge", 0.125, 0.625, 0.1055], ["Ge", 0.375, 0.875, 0.1055], ["Ge", 0.625, 0.125, 0.1055], ["Ge", 0.875, 0.375, 0.1055], ["Ge", 0.625, 0.625, 0.1055], ["Ge", 0.875, 0.875, 0.1055], ["Ge", 0.9973, 0.9997, 0.0705], ["Ge", 0.248, 0.2517, 0.0708], ["Ge", 0.9999, 0.4963, 0.07], ["Ge", 0.2501, 0.7502, 0.0703], ["Ge", 0.5021, 0.0021, 0.0697], ["Ge", 0.7487, 0.2501, 0.0683], ["Ge", 0.4978, 0.5032, 0.0712], ["Ge", 0.7492, 0.7524, 0.0703], ["Ge", 0.1224, 0.369, 0.034], ["Ge", 0.3699, 0.1259, 0.0362], ["Ge", 0.1154, 0.8666, 0.0364], ["Ge", 0.3755, 0.6257, 0.0354], ["Ge", 0.6192, 0.3834, 0.0354], ["Ge", 0.8798, 0.1242, 0.033], ["Ge", 0.6311, 0.8819, 0.0338], ["Ge", 0.8769, 0.6265, 0.0366], ["Ge", 0.0318, 0.2169, 0.9978], ["Ge", 0.2285, 0.0078, 0.0059], ["Ge", 0.0136, 0.7252, 0.9992], ["Ge", 0.2344, 0.5132, 0.0026], ["Ge", 0.4986, 0.249, 0.0024], ["Ge", 0.7926, 0.9662, 0.9996], ["Ge", 0.5178, 0.7383, 0.0024], ["Ge", 0.7481, 0.5086, 0.0033], ["O", 0.2951, 0.9148, 0.9757], ["O", 0.6334, 0.6353, 0.9937], ["O", 0.5749, 0.2059, 0.8302], ["O", 0.3767, 0.7238, 0.8538], ["O", 0.1537, 0.1315, 0.773], ["O", 0.8528, 0.5231, 0.73], ["O", 0.2053, 0.0107, 0.8405], ["Nb", 0.6582, 0.9641, 0.6471], ["Nb", 0.8911, 0.8021, 0.9322], ["O", 0.6225, 0.1121, 0.9], ["Nb", 0.3729, 0.8838, 0.9354], ["O", 0.1166, 0.5674, 0.9004], ["Hf", 0.4896, 0.7977, 0.4041], ["O", 0.6553, 0.9607, 0.6011], ["O", 0.9182, 0.0278, 0.4633], ["O", 0.1716, 0.4325, 0.4385], ["Hf", 0.6048, 0.7184, 0.7037], ["O", 0.7301, 0.8489, 0.4648], ["O", 0.6128, 0.1437, 0.9955], ["O", 0.4472, 0.7692, 0.7235], ["Nb", 0.1053, 0.9532, 0.8827], ["Hf", 0.6889, 0.4668, 0.7259], ["Nb", 0.4868, 0.899, 0.4917], ["Nb", 0.6254, 0.1685, 0.7101], ["O", 0.3037, 0.6683, 0.7731], ["O", 0.0825, 0.7607, 0.7964], ["O", 0.2645, 0.2313, 0.8272], ["O", 0.3706, 0.3743, 0.3659], ["O", 0.1061, 0.4918, 0.7772], ["O", 0.9563, 0.0817, 0.7226], ["O", 0.7718, 0.765, 0.7106], ["O", 0.5835, 0.0301, 0.4849], ["O", 0.6088, 0.1914, 0.7592], ["O", 0.1367, 0.6229, 0.3644], ["Nb", 0.4207, 0.8293, 0.7653], ["O", 0.5884, 0.1008, 0.6666], ["Hf", 0.5803, 0.0731, 0.796], ["O", 0.5677, 0.4205, 0.7641], ["Nb", 0.4461, 0.2946, 0.7588], ["O", 0.9396, 0.5719, 0.8455], ["O", 0.4921, 0.7644, 0.959], ["O", 0.9808, 0.0393, 0.3934], ["O", 0.2989, 0.9322, 0.7764], ["Hf", 0.7654, 0.6605, 0.8577], ["O", 0.637, 0.7363, 0.3825], ["Nb", 0.018, 0.439, 0.7414], ["Nb", 0.0189, 0.4735, 0.877], ["O", 0.4592, 0.2498, 0.7155], ["Nb", 0.5605, 0.577, 0.7929], ["O", 0.7525, 0.5117, 0.9572], ["O", 0.0975, 0.3472, 0.8597], ["O", 0.2618, 0.3086, 0.9083], ["O", 0.5362, 0.9428, 0.7626], ["Nb", 0.3925, 0.3999, 0.9319], ["O", 0.5084, 0.7409, 0.7994], ["Hf", 0.865, 0.9283, 0.7116], ["O", 0.7691, 0.7629, 0.566], ["O", 0.9903, 0.8146, 0.6995], ["O", 0.1383, 0.1111, 0.9848], ["O", 0.1439, 0.6334, 0.9941], ["O", 0.4683, 0.2684, 0.9588], ["O", 0.9931, 0.9165, 0.8439], ["O", 0.6817, 0.5602, 0.8212], ["O", 0.093, 0.1225, 0.8868], ["Nb", 0.2608, 0.5404, 0.7951], ["O", 0.9073, 0.3177, 0.7618], ["Nb", 0.9255, 0.6612, 0.6983], ["O", 0.7254, 0.995, 0.8139], ["O", 0.9891, 0.4518, 0.3866], ["O", 0.1707, 0.2513, 0.3856], ["Nb", 0.52, 0.1984, 0.8736], ["O", 0.9063, 0.4198, 0.9069], ["Nb", 0.0792, 0.3499, 0.4149], ["O", 0.4086, 0.1514, 0.7824], ["O", 0.6276, 0.6254, 0.7507], ["O", 0.2443, 0.9485, 0.91], ["Nb", 0.2632, 0.0783, 0.8026], ["Nb", 0.4955, 0.8385, 0.8519], ["O", 0.8482, 0.8696, 0.3667], ["O", 0.9808, 0.6942, 0.9557], ["O", 0.8295, 0.2351, 0.3882], ["O", 0.98, 0.2572, 0.9576], ["O", 0.0927, 0.3029, 0.7295], ["O", 0.9003, 0.8671, 0.9847], ["Nb", 0.2152, 0.2202, 0.8724], ["Nb", 0.6898, 0.8857, 0.557], ["O", 0.7759, 0.9785, 0.5265], ["O", 0.1417, 0.7845, 0.8706], ["O", 0.481, 0.9561, 0.387], ["O", 0.4858, 0.012, 0.9481], ["O", 0.3396, 0.7419, 0.3855], ["O", 0.8902, 0.6273, 0.6586], ["Nb", 0.8733, 0.9377, 0.8053], ["O", 0.3487, 0.5125, 0.8939], ["O", 0.4762, 0.8059, 0.4514], ["O", 0.3709, 0.1372, 0.8783], ["O", 0.7347, 0.102, 0.4381], ["O", 0.8078, 0.9583, 0.6626], ["O", 0.5889, 0.8313, 0.6649], ["O", 0.7459, 0.0087, 0.9581], ["O", 0.5549, 0.8376, 0.5329], ["O", 0.6743, 0.5955, 0.8943], ["Nb", 0.9976, 0.1777, 0.7565], ["O", 0.8579, 0.3851, 0.9957], ["O", 0.0567, 0.5531, 0.7094], ["O", 0.9874, 0.9305, 0.915], ["O", 0.8708, 0.8938, 0.7622], ["O", 0.9788, 0.2567, 0.4421], ["O", 0.2826, 0.4427, 0.9656], ["O", 0.7164, 0.0408, 0.7196], ["O", 0.3229, 0.3958, 0.7666], ["Hf", 0.6287, 0.6325, 0.9398], ["O", 0.4964, 0.515, 0.9439], ["Nb", 0.8475, 0.3549, 0.9492], ["Nb", 0.8902, 0.1248, 0.4265], ["Nb", 0.6202, 0.106, 0.9487], ["O", 0.3495, 0.9508, 0.5005], ["O", 0.7099, 0.3048, 0.7045], ["O", 0.4222, 0.5152, 0.8125], ["Nb", 0.2678, 0.6435, 0.8832], ["O", 0.4677, 0.9768, 0.8272], ["O", 0.3083, 0.7317, 0.9201], ["O", 0.6227, 0.5552, 0.6896], ["O", 0.6497, 0.7916, 0.8532], ["O", 0.4767, 0.8834, 0.8951], ["O", 0.1856, 0.5871, 0.8364], ["O", 0.7329, 0.7798, 0.9391], ["O", 0.9401, 0.0906, 0.7938], ["O", 0.8597, 0.7685, 0.8221], ["Nb", 0.7538, 0.9906, 0.4781], ["O", 0.8891, 0.7295, 0.8904], ["Nb", 0.0285, 0.7349, 0.8352], ["O", 0.725, 0.2567, 0.9431], ["O", 0.6294, 0.1245, 0.3631], ["O", 0.5039, 0.3378, 0.8948]]}, "definitions": "The barrier for holes is the channel's valence edge less the insulator's, and that for electrons is the insulator's conduction edge less the channel's. By our own rule, the glass's valence edge passes over one filled level for every 20 anions, which in oxides usually puts it 0.2 to 0.7 eV under the highest, and with nitrogen can put it further. Its conduction edge passes over up to as many empty levels that are spread over fewer than ten atoms.", "run_times": ["r²SCAN and HSE06 on the channel's crystal in our DFT code (8 atoms): 44 s on 16 vCPUs (Intel Xeon).", "melt, quench and vibrations of the glass with PET-MAD, 6 runs (102 atoms): 2,470 to 2,648 s each on 4 vCPUs (AMD EPYC).", "r²SCAN relaxation of the glass in our DFT code, 6 runs (102 atoms): 309 to 752 s each on 16 vCPUs (AMD EPYC, Intel Xeon).", "levels of the glass in our DFT code, once with HSE06 and twice with dielectric-dependent PBE0, 6 runs (102 atoms): 361 to 757 s each on 16 vCPUs (AMD EPYC, Intel Xeon).", "melt and quench of the insulator on the channel with PET-MAD, 10 runs (223 atoms): 582 to 1,349 s each on 16 vCPUs (AMD EPYC, Intel Xeon).", "r²SCAN relaxation of the stack in our DFT code, 10 runs (223 atoms): 328 to 590 s each on 16 vCPUs (AMD EPYC, Intel Xeon)."]}